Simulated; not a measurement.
{"formula": "Ba4ScNb3O12", "space_group": "Im-3m", "property": "Bader charges", "method": {"name": "r²SCAN, with Bader's analysis of the density", "program": "our DFT code", "known_error": "In our tests on over 100 crystals, our DFT code's and VASP's mean charges of an element differed by 0.01 e in the median, and by about 0.3 e at most, in perchlorates, where our DFT code's match a calculation with all the electrons."}, "notes": ["A Bader charge is not an oxidation state: in a salt it's usually smaller, and in an alloy it also counts how the atoms share the space.", "Our own script averages the atoms' charges, and gives any maximum of the density on a bond between two like atoms of a non-metal or metalloid to those atoms.", "Electrons between the atoms, as in an electride, count as an atom's unless the density has a maximum there.", "The remaining notes are on the crystal's structure and ground state.", "Without a U, r²SCAN can turn an insulating oxide or halide with moments into a metal.", "r²SCAN can give a metal moments that are too large, or that the real one lacks, and can choose the wrong order."], "caution": "The crystal's structure or ground state is in some doubt; see the notes after the results.", "values": {"mean_charges_e": {"Ba": 1.57, "Sc": 2.05, "Nb": 2.61, "O": -1.35}, "mean_basin_volumes_Å3": {"Ba": 21.5, "Sc": 8.3, "Nb": 9.6, "O": 12.9}}, "structure": {"cell": {"a": 8.22}, "sites": [["Ba", "8c", 0.25, 0.25, 0.25], ["Sc", "2a", 0, 0, 0], ["Nb", "6b", 0, 0.5, 0.5], ["O", "12d", 0.25, 0, 0.5], ["O", "12e", 0.2571, 0, 0]], "relaxed_in": "r²SCAN", "starting_structure": "a calculated one from the Alexandria database"}, "ground_state": {"method": "r²SCAN", "program": "our DFT code", "energy_above_hull_meV_per_atom": 12, "magnetic_order": "ferromagnetic", "kind_of_order_is_decided_in_this_method": false}, "notes_on_the_results": {"notes": ["The remaining notes are on the crystal's structure and ground state.", "The magnetic order is undecided, since the lowest states are too close to rank with confidence.", "The ground state's Fermi level lies about 0.7 eV above a gap of about 2.8 eV, with 2 electrons between them for every 20 atoms."]}, "run_times": {"this_property": ["Our DFT code, r²SCAN single point with Bader charges (20 atoms, 7×7×7 k-mesh, spin-polarised): 27 s on 16 vCPUs (AMD EPYC)."]}}